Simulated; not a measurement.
{"formula": "CeCo5P3", "space_group": "Pnma", "property": "orbital make-up of the electronic states", "method": {"name": "r²SCAN, with Löwdin's projections of the states", "program": "our DFT code", "known_error": "In our tests on 61 crystals, our DFT code and VASP agreed within 0.05 eV on a centre and 1 point on a share nine times in ten, but another choice of orbitals often changes a share by 10 to 60% of itself, and typically moves a centre by 0.1 eV, or by 0.3 for an early metal's d and 0.7 for a metal's p."}, "notes": ["Our DFT code projects the states on free atoms' orbitals, made orthogonal by Löwdin's method, and our own script averages over energy, so counts and shares are approximate.", "A shell's centre is the mean energy of the middle 80% of its filled states, over all its element's atoms, and its marks are the means around their 10% and 90% points. Its count includes its share of the bonds, so a formally empty shell has one too.", "Energies are from the valence-band top, and states are counted down to −12 eV, or −17 for Ce 5d and P 3p. A shell may have gaps between its marks, so its centre is a mean and needn't be a level. Weight in a distant band can pull a mark far out, and the centre too.", "The shares of the highest filled and the lowest empty state are means over any states that are degenerate with them. Those within 0.3 eV can differ, since a flatter band nearby can outweigh that state.", "The rest of the states lies in shells that aren't named, such as most elements' outer s, or in no orbital, as between the atoms. Most metals' empty p shells aren't projected on, so their neighbours' counts and shares take in part of that weight.", "The d shell of Ce is wide enough to take in part of the neighbours' states, so its weight in the filled states can be too high.", "These states are calculated without spin–orbit coupling, which would split Ce 4f.", "The remaining notes are on the crystal's structure and ground state.", "r²SCAN leaves the 4f electron of trivalent Ce at the Fermi level, which can make an insulator a metal. A partly filled 4f shell has several states in r²SCAN, and a calculation can end in one that is up to 0.1 eV per atom above the lowest.", "r²SCAN's large moments can open a gap in a chalcogenide or pnictide of Fe, Co or Ni that is really a metal, as FeSe is, though a real gap may also be over twice as wide.", "r²SCAN can choose the wrong magnetic order, or give one to a crystal that really has none."], "structure": {"cell": {"a": 11.687, "b": 3.707, "c": 10.293}, "sites": [["Ce", "4c", 0.2009, 0.25, 0.0825], ["Co", "4c", 0.1744, 0.25, 0.7793], ["Co", "4c", 0.1976, 0.25, 0.3844], ["Co", "4c", 0.4328, 0.25, 0.9684], ["Co", "4c", 0.4867, 0.25, 0.5928], ["Co", "4c", 0.4919, 0.25, 0.2099], ["P", "4c", 0.1117, 0.25, 0.5813], ["P", "4c", 0.3657, 0.25, 0.7768], ["P", "4c", 0.3937, 0.25, 0.3935]], "relaxed_in": "r²SCAN", "starting_structure": "a calculated one from the Materials Project"}, "values": {"filled_shells": {"Ce 5d": {"electrons_per_atom": 2.9, "centre_eV": -3.75, "lower_mark_eV": null, "upper_mark_eV": -0.9}, "Ce 4f": {"electrons_per_atom": 1.1, "centre_eV": -1.23, "lower_mark_eV": -3.8, "upper_mark_eV": -0.2}, "Co 3d": {"electrons_per_atom": 7.9, "centre_eV": -2.35, "lower_mark_eV": -4.9, "upper_mark_eV": -0.9}, "P 3p": {"electrons_per_atom": 3.6, "centre_eV": -5.29, "lower_mark_eV": -7.1, "upper_mark_eV": -2.5}}, "shares_within_0.3_eV_of_the_valence_band_top_percent": {"Co 3d": 52, "Ce 4f": 26, "P 3p": 9, "Ce 5d": 8, "the rest": 5}, "shares_within_0.3_eV_of_the_conduction_band_bottom_percent": {"Co 3d": 49, "Ce 4f": 36, "P 3p": 9, "Ce 5d": 3, "the rest": 3}, "shares_of_the_highest_filled_state_percent": {"Ce 4f": 47, "Co 3d": 33, "P 3p": 9, "Ce 5d": 5, "the rest": 5}, "shares_of_the_lowest_empty_state_percent": {"Co 3d": 69, "Ce 4f": 13, "P 3p": 10, "Ce 5d": 7, "the rest": 1}}, "ground_state": {"method": "r²SCAN", "program": "our DFT code", "energy_above_hull_meV_per_atom": 0, "magnetic_order": "antiferromagnetic"}, "notes_on_the_results": {"notes": ["Part of Ce 5d lies far down, among the s bands, which pull its lower mark down to −10.1 eV, so that isn't given as a value."]}, "run_times": {"this_property": ["Our DFT code, r²SCAN single point with density of states (36 atoms, 120 k-points, 450-point k-mesh for the density of states, spin-polarised): 29 min on 16 vCPUs (Intel Xeon)."]}}